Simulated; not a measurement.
{"formula": "SiC", "space_group": "R3m", "property": "refractive index and optical absorption", "method": {"name": "r²SCAN by independent particles, moved to HSE06's gap, without excitons, local fields, phonons or spin–orbit coupling", "program": "our DFT code", "known_error": "In our tests on 54 crystals with direct gaps over 1.2 eV, it missed the refractive index measured below the gap by 3% on average, while Abbe numbers were about a quarter too high, and absorption near the edge was often only half the measured."}, "notes": ["The onsets share the error of HSE06's gap. In our tests on 150 semiconductors to which it gave 1 to 4 eV, HSE06 missed the measured gap by 0.3 eV on average, and was up to about 1 eV too narrow in ionic ones.", "Coordinates of k are in the reciprocal axes of the conventional cell.", "The remaining notes are on the crystal's structure and ground state.", "The gap in r²SCAN is typically 20 to 30% too narrow, by our tests."], "caution": "The crystal's structure or ground state is in some doubt; see the notes after the results.", "values": {"refractive_index_at_long_wavelengths": 2.5, "electronic_permittivity": 6.25, "refractive_index_at_589_nm": 2.57, "refractive_index_at_589_nm_by_polarisation": {"across c": 2.55, "along c": 2.6}, "birefringence_at_long_wavelengths": 0.041, "birefringence_at_589_nm": 0.049, "abbe_number": 31, "onset_of_direct_absorption_at_1_per_μm_eV": 4.88, "onset_above_band_gap_eV": 1.94, "onset_of_direct_absorption_at_10_per_μm_eV": 5.41, "direct_absorption_at_589_nm_per_μm": 0, "efficiency_of_an_ideal_solar_cell_0.5_μm_thick_by_direct_absorption_percent": 0.0}, "measured": ["Measured on SiC (phase not stated): electronic permittivity 6.65 (298 K).", "Measured on SiC (3C, F-43m): electronic permittivity 6.52 (index squared extrapolated to zero photon energy, refractive index extrapolation).", "Measured on SiC (3C, F-43m): electronic permittivity 6.52.", "Measured on SiC (α, P63mc): refractive index 2.63.", "Measured on SiC (phase not stated): refractive index 2.648 (at 589 nm, in the basal plane).", "Measured on SiC (moissanite, hexagonal, Z = 6, P63mc): refractive index 2.697 (at 589 nm, along c).", "Measured on SiC (phase not stated): refractive index 2.62 (at 690 nm, 298 K).", "Measured on SiC (phase not stated): refractive index 2.68 (at 496 nm, in the basal plane).", "Measured on SiC (α): refractive index 2.691 (at 589 nm, along c, mean for alpha-type).", "Measured on SiC (α, wurtzite, P63mc): refractive index 2.7 (at 420 nm, close to the bandgap wavelength).", "Measured on SiC (6H, P63mc): refractive index 2.65 (at 620 nm, in the basal plane, 293 K).", "Measured on SiC (carborundum): refractive index 2.69 (single crystal, at 589 nm, along c).", "Measured on SiC (α (4H or 6H)): size of the birefringence 0.043 (single crystal, at 589 nm).", "Measured on SiC (hexagonal (synthetic moissanite), P63mc): size of the birefringence 0.043 (single crystal, at 589 nm).", "Measured on SiC (moissanite, P63mc): size of the birefringence 0.043 (synthetic)."], "structure": {"cell": {"a": 3.078, "c": 128.457}, "sites": [["Si", "3a", 0, 0, 0], ["Si", "3a", 0, 0, 0.0392], ["Si", "3a", 0, 0, 0.0784], ["Si", "3a", 0, 0, 0.1177], ["Si", "3a", 0, 0, 0.1569], ["Si", "3a", 0, 0, 0.1961], ["Si", "3a", 0, 0, 0.2353], ["Si", "3a", 0, 0, 0.2745], ["Si", "3a", 0, 0, 0.3138], ["Si", "3a", 0, 0, 0.3922], ["Si", "3a", 0, 0, 0.4706], ["Si", "3a", 0, 0, 0.549], ["Si", "3a", 0, 0, 0.6275], ["Si", "3a", 0, 0, 0.6863], ["Si", "3a", 0, 0, 0.7647], ["Si", "3a", 0, 0, 0.8432], ["Si", "3a", 0, 0, 0.9216], ["C", "3a", 0, 0, 0.0147], ["C", "3a", 0, 0, 0.0539], ["C", "3a", 0, 0, 0.0931], ["C", "3a", 0, 0, 0.1324], ["C", "3a", 0, 0, 0.1716], ["C", "3a", 0, 0, 0.2108], ["C", "3a", 0, 0, 0.25], ["C", "3a", 0, 0, 0.2892], ["C", "3a", 0, 0, 0.3285], ["C", "3a", 0, 0, 0.4069], ["C", "3a", 0, 0, 0.4854], ["C", "3a", 0, 0, 0.5638], ["C", "3a", 0, 0, 0.6422], ["C", "3a", 0, 0, 0.701], ["C", "3a", 0, 0, 0.7795], ["C", "3a", 0, 0, 0.8579], ["C", "3a", 0, 0, 0.9363]], "relaxed_in": "r²SCAN", "starting_structure": "a measured one from the Crystallography Open Database"}, "ground_state": {"method": "r²SCAN", "program": "our DFT code", "energy_above_hull_meV_per_atom": 0, "magnetic_order": "none"}, "notes_on_the_results": {"notes": ["Every transition is moved up by 0.58 eV, which makes the least direct gap 4.17 eV, as in HSE06. The band gap in HSE06 is 2.93 eV, and without phonons nothing is absorbed between the two.", "The transition across r²SCAN's least direct gap, at the zone-boundary point k = (0.5, 0, 0.5), is forbidden or nearly so: its Kane energy 2|p|²/m is under 0.01 eV. The first transition at that point whose mean Kane energy is 1 eV or more lies 0.71 eV higher.", "Direct absorption that is under 1 per μm, but can still matter in a thick piece, begins at the least direct gap of 4.17 eV.", "The polarisations' onsets lie close together: their spread, from where one reaches 1 per μm to where all do, is 0.03 eV.", "Up to 11 eV, the mean ε₂, smoothed, has a peak of 17 at 8.0 eV.", "Sunlight (AM1.5G) offers 2.2 mA/cm² above the band gap of 2.93 eV, of which a film 500 nm thick on a mirror, with no reflection at its front, absorbs 0.0 by direct transitions. With only the radiative loss of a perfect absorber with that gap, a film's efficiency would be 0.0%. With so indirect a gap a real film also absorbs with a phonon's help, as silicon does, and could be far more efficient.", "The remaining notes are on the crystal's structure and ground state.", "Another structure of this formula is level with the crystal within the error of its estimate. The estimate rests on a stored DFT result in VASP's r²SCAN, shifted by a fit to the scale of our DFT code's r²SCAN. Only the shift depends on a structure that a learned potential relaxed."]}, "run_times": {"this_property": ["Our DFT code, HSE06 single point with band energies (34 atoms, 64 k-points, bands at 1 k-point): 60 s on 16 vCPUs (AMD EPYC).", "Our DFT code, r²SCAN single point with independent-particle optics, 2 runs (34 atoms, 100 k-points): 15 s (1 k-point for the optics, 53 empty bands) and 5.4 min (85 empty bands) on 16 vCPUs (AMD EPYC).", "Together these used 1.8 vCPU-hours."]}}